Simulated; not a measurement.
{"formula": "Ba2SiO4", "space_group": "Pnma", "property": "an insulator's quasiparticle gap, as photoemission measures it", "method": {"name": "G₀W₀, starting from the crystal as relaxed in r²SCAN", "program": "dft", "settings": {"start": "PBE"}, "as_run": ["G₀W₀ from PBE, by the DFT code, on the structure that r²SCAN relaxed in the DFT code, with the screening's full dependence on frequency and without spin–orbit coupling or phonons."], "by_quantity": ["band gap, least direct gap: G₀W₀ from PBE"], "in_general": "One step of many-body perturbation theory corrects a starting functional's band edges for screened exchange and correlation. Excitons, phonons and spin–orbit coupling, which usually lower absorption edges, are left out. Started from r²SCAN it averaged 0.1 eV above 24 simple solids' measured gaps, and started from HSE06 0.3, scattering by 0.2. From r²SCAN, shallow filled d levels left gaps too narrow, by 1.4 eV in CuCl and 0.5 in ZnO, probably partly because our basis is incomplete. The DFT code calculates the quasiparticle levels. Our own scripts extrapolate them in plane waves and k-points, interpolate the corrections onto the crystal's denser bands, and for heavy atoms may estimate spin–orbit coupling from its effect in r²SCAN.", "caveats": ["One step of GW depends on its start. From PBE it usually leaves gaps too narrow, most with shallow filled d levels, or where it more than doubles PBE's gap."]}, "notes": ["G₀W₀ from PBE, by the DFT code, on the structure that r²SCAN relaxed in the DFT code, with the screening's full dependence on frequency and without spin–orbit coupling or phonons."], "values": {"band_gap_by_G₀W₀_from_PBE_in_eV": 7.19, "least_direct_gap_by_G₀W₀_from_PBE_in_eV": 7.19, "excess_of_the_least_direct_gap_over_the_band_gap_by_G₀W₀_from_PBE_in_eV": 0}, "structure": {"cell": {"a": 7.521, "b": 5.802, "c": 10.257}, "sites": [["Ba", "4c", 0.0086, 0.25, 0.1943], ["Ba", "4c", 0.3389, 0.25, 0.9155], ["Si", "4c", 0.272, 0.25, 0.5794], ["O", "4c", 0.1941, 0.25, 0.4291], ["O", "4c", 0.4885, 0.25, 0.584], ["O", "8d", 0.1929, 0.0189, 0.6498]], "relaxed_in": "r²SCAN", "starting_structure": "a calculated one from the Materials Project"}, "notes_on_the_results": {"notes": ["Band gap by G₀W₀: 7.19 eV, direct, at Γ. Other k-points, in another valley or along a flat band, lie so near an edge in energy that whether the gap is direct is too close to tell. Taken at face value, the valence band is 0.02 eV lower at a point near k = (0, 0.22, 0.18) than at Γ. Here k is in the reciprocal axes of the conventional cell.", "In PBE, G₀W₀'s two edge states lie 4.93 eV apart. With bare exact exchange in place of PBE's exchange and correlation they would lie 15.0 eV apart, so screening takes back 7.8 eV. The quasiparticles' weights Z are 0.77 at the top and 0.85 at the bottom.", "Convergence: 16 k-points, with the screening and the empty bands cut off at 100 eV, give an unconverged 6.62 eV. Extrapolating the mesh, from 8 and 16 points, changes that by −0.01 eV. Extrapolating the basis, by runs with harder PAW files and cutoffs of up to 260 eV on a coarser mesh, and by a remainder that is fitted to higher cutoffs in small cells, changes it by +0.58 eV. The numerical error is about ±0.10 eV, mostly from the basis.", "Spin–orbit coupling changes r²SCAN's gap by under 0.02 eV."], "on_the_method": {"caveats": ["The numerical error is about ±0.10 eV, mostly from the basis."], "uncertainty_of_the_calculation": {"band gap": "0.1 eV"}}}, "run_times": {"this_calculation": ["G₀W₀@PBE quasiparticle energies with their ground state, 3 runs (28 atoms): from 4.1 min (2 k-points, 2,250 bands, 165 eV screening cutoff) to 22 min (16 k-points, 1,112 bands, 100 eV screening cutoff) on 16 vCPUs, summing to 34 min.", "G₀W₀@PBE quasiparticle energies with their ground state, 2 runs (28 atoms, 2 k-points): 3.5 min (1,112 bands, 100 eV screening cutoff) and 9.0 min (1,190 bands, 105 eV screening cutoff) on 4 vCPUs.", "G₀W₀@PBE quasiparticle energies with their ground state (28 atoms, 2 k-points, 4,357 bands, 260 eV screening cutoff): 15 min on 60 vCPUs (AMD EPYC).", "r²SCAN single point with band energies (28 atoms, 24 k-points, bands at 2 k-points): 19 s on 4 vCPUs (AMD EPYC).", "r²SCAN+SOC single point with band energies (28 atoms, 24 k-points, with a search for the band edges over many further k-points): 50 s on 16 vCPUs (Intel Xeon).", "Together these used 25 vCPU-hours."]}}